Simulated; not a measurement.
{"formula": "ZnIn2TeSe3", "space_group": "P1", "property": "lattice thermal conductivity", "of": {"temperature_K": 600}, "method": {"name": "the phonons' Boltzmann equation with three-phonon, four-phonon and isotope scattering, and wave-like tunnelling between branches, on forces from r²SCAN+rVV10", "program": "The DFT code, phono3py 4.13 and FourPhonon 1.3, with our own scripts for the force constants", "known_error": "In our test of r²SCAN near 300 K on 44 crystals that are bonded in three dimensions, it lay typically 13% above single crystals' measured values and 50% above polycrystals', and one in ten was off by a factor of 2."}, "notes": ["Te and Se are ordered here on sites with like surroundings, over which a real sample may mix them at random. The conductivity is the ordered model's. Scattering by disorder is left out, so the disordered alloy's may be several times lower, above all where it mixes unlike masses.", "The conductivity is a mean over directions, for the perfect lattice as it is at 0 K, whether or not that survives to this temperature.", "The force constants were fitted to the forces in 296 randomly displaced supercells, with Born charges found by perturbation theory with r²SCAN.", "The strongest bonds set the cubic forces' share, which says little of a loosely held atom.", "The carriers' medians are weighted by the heat that each mode carries, and that of the free path needn't be the product of the other two. These medians follow whichever modes still carry the heat, so more scattering can raise them.", "Branches are counted from the lowest at each wavevector.", "The phonons' mesh has 1,521 wavevectors, and a listed mode's share of the heat is that of all its equivalent wavevectors together. The modes nearest Γ also stand for the longer waves that the mesh misses, so their shares, and those of the lowest frequencies, depend on the mesh. The four-phonon rates are sampled at random, so the lifetime and share of a mode that is scattered mostly that way can be far off.", "Tunnelling between branches is in the conductivity, and is left out of the shares of the heat and of the medians.", "An element's sites are numbered in the order in which the structure lists them.", "Wavevectors q are in the reciprocal axes of the conventional cell.", "The values leave out spin–orbit coupling.", "The remaining notes are on the crystal's structure and ground state.", "The gap in r²SCAN+rVV10 is typically 20 to 30% too narrow, by our tests."], "structure": {"cell": {"a": 5.817, "b": 5.836, "c": 7.105, "alpha": 113.3, "beta": 113.18, "gamma": 90.82}, "sites": [["Zn", "1a", 0, 0, 0], ["In", "1a", 0.2588, 0.7745, 0.5139], ["In", "1a", 0.4881, 0.5154, 0.0026], ["Te", "1a", 0.8619, 0.3536, 0.2822], ["Se", "1a", 0.0892, 0.1414, 0.7466], ["Se", "1a", 0.385, 0.9214, 0.26], ["Se", "1a", 0.6464, 0.6243, 0.7455]], "relaxed_in": "r²SCAN+rVV10", "starting_structure": "a calculated one from the Open Quantum Materials Database"}, "values": {"conductivity_W_per_m_K": 2.2, "conductivity_by_axis_W_per_m_K": {"a": 2.1, "b": 2.2, "c": 2.4}, "principal_conductivities_W_per_m_K": [1.9, 2.1, 2.5], "isotopically_pure_conductivity_W_per_m_K": 2.2, "conductivity_in_100_nm_grains_W_per_m_K": 1.5, "conductivity_by_axis_within_one_100_nm_grain_W_per_m_K": {"a": 1.4, "b": 1.5, "c": 1.7}, "frequency_below_which_heat_is_carried_in_100_nm_grains_cm-1": {"50%": 36, "90%": 67}, "percent_of_heat_by_the_lowest_three_branches_in_100_nm_grains": 81, "lattice_thermal_diffusivity_mm2_per_s": 1.5, "isochoric_heat_capacity_MJ_per_m3_K": 1.44, "heat_carriers": {"median_free_path_nm": 36, "median_speed_km_per_s": 1.8, "median_lifetime_ps": 17, "percent_of_heat_capacity_that_carries_half_the_heat": 1.1}, "frequency_below_which_heat_is_carried_cm-1": {"50%": 31, "90%": 60}, "percent_of_heat_by_frequency_cm-1": {"0 to 10": 6, "10 to 20": 19, "20 to 30": 22, "30 to 40": 22, "40 to 50": 14, "50 to 60": 7, "60 to 70": 4, "70 to 80": 2, "over 80": 4}, "percent_of_heat_by_branch": {"1": 33, "2": 29, "3": 25, "4": 3, "5": 3, "6": 2, "7 to 21": 5}, "modes_that_carry_the_most_heat": [{"branch": 1, "at": "q = (0, 1/13, 0)", "equivalent_wavevectors": 2, "frequency_cm-1": 8, "speed_km_per_s": 2.3, "lifetime_ps": 170, "percent_of_heat": 2.0}, {"branch": 1, "at": "q = (1/13, 0, 0)", "equivalent_wavevectors": 2, "frequency_cm-1": 8, "speed_km_per_s": 2.1, "lifetime_ps": 170, "percent_of_heat": 1.7}, {"branch": 3, "at": "q = (0, 1/13, 0)", "equivalent_wavevectors": 2, "frequency_cm-1": 16, "speed_km_per_s": 3.2, "lifetime_ps": 66, "percent_of_heat": 1.5}, {"branch": 3, "at": "q = (1/13, 0, 0)", "equivalent_wavevectors": 2, "frequency_cm-1": 15, "speed_km_per_s": 3.1, "lifetime_ps": 68, "percent_of_heat": 1.5}, {"branch": 3, "at": "q = (0, 0, 1/9)", "equivalent_wavevectors": 2, "frequency_cm-1": 20, "speed_km_per_s": 3.1, "lifetime_ps": 52, "percent_of_heat": 1.2}, {"branch": 3, "at": "q = (0, 1/13, −1/9)", "equivalent_wavevectors": 2, "frequency_cm-1": 22, "speed_km_per_s": 3.5, "lifetime_ps": 35, "percent_of_heat": 1.1}, {"branch": 3, "at": "q = (1/13, −1/13, 0)", "equivalent_wavevectors": 2, "frequency_cm-1": 20, "speed_km_per_s": 3.1, "lifetime_ps": 49, "percent_of_heat": 1.0}, {"branch": 3, "at": "q = (1/13, 0, −1/9)", "equivalent_wavevectors": 2, "frequency_cm-1": 21, "speed_km_per_s": 3.4, "lifetime_ps": 33, "percent_of_heat": 1.0}], "heat_capacity_weighted_anharmonic_linewidth_percent_of_frequency": 2.5, "that_linewidth_without_four_phonon_scattering_percent": 1.5, "cubic_forces_at_classical_thermal_displacements_percent_of_harmonic": 28, "four_phonon_percent_of_heat_carrying_phonons_scattering": 18, "tunnelling_percent_of_conductivity": 4}, "ground_state": {"method": "r²SCAN+rVV10", "program": "dft", "energy_above_hull_meV_per_atom": 9, "magnetic_order": "none"}, "notes_on_the_results": {"notes": ["The direction of the lowest principal value lies 39° from a.", "The conductivity would be 23% higher without four-phonon scattering, and unchanged in the relaxation-time approximation.", "Our own correction for the longest sound waves, which phono3py's mesh samples poorly, gives 10% of the conductivity.", "The grains' walls are taken to scatter every phonon. The conductivity in grains includes 0.09 W/(m K) of tunnelling, which was calculated again with the walls' scattering added to the modes' widths. The values by axis within one grain include tunnelling.", "Tunnelling isn't calculated again for the mean values without four-phonon scattering and with one isotope of each element, but is held at 0.09 W/(m K).", "By the fitted force constants, the lowest optical mode at Γ is 60 cm⁻¹, with 40% of its kinetic energy on In (23% on In2 and 17% on In1), 27% on Se, 23% on Te and 10% on Zn; and the lowest mode of the waves that double the cell, at q = (1/2, 1/2, 0), is 31 cm⁻¹, with 42% of its kinetic energy on In (28% on In1 and 14% on In2), 26% on Te and 25% on Se (15% on Se2). Under 40 cm⁻¹ the fit can be off by tens of cm⁻¹, and can hide a weak instability. A mode can be low because its atoms are heavy, so these shares needn't show which atom is held most loosely.", "A separate calculation of its harmonic spectrum, by frozen waves, found no imaginary mode at its own wavevectors."]}, "run_times": {"this_property": ["Drawing of randomly displaced supercells: 1 s on 4 vCPUs (AMD EPYC).", "r²SCAN+rVV10 single point, 208 runs: from 7 s (28 atoms, 9 k-points) to 19 s (35 atoms, 16 k-points) on 16 vCPUs, summing to 39 min.", "r²SCAN+rVV10 single point, 92 runs: from 18 s (21 atoms, 9 k-points) to 31 s (28 atoms, 2×2×2 k-mesh) on 4 vCPUs (AMD EPYC), summing to 36 min.", "r²SCAN DFPT permittivity and Born charges with their ground state (7 atoms, 150 k-points, 648-point k-mesh for the density and further k-points of its own for the field's response): 4.0 min on 16 vCPUs (AMD EPYC).", "phono3py and FourPhonon, phonon Boltzmann transport with three-phonon scattering and randomly sampled four-phonon processes, after a fit of force constants to given forces (7 atoms, 1,521 three-phonon q-points): 12 min on 16 vCPUs (AMD EPYC).", "Together these used 17 vCPU-hours."]}}